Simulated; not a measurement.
{"formula": "Cd4Al6O12S", "space_group": "I-43m", "property": "large polarons", "method": {"name": "r²SCAN, by Fröhlich's model and Feynman's solution of it, from the band masses, the Born charges and the vibrations at Γ", "program": "dft", "known_error": "In our tests on six simple semiconductors and halides, the electrons' coupling lay within 20% of the value that follows from measurements in five (listed by Devreese, arXiv:cond-mat/0004497) and was half of it in CuCl (whose measured phonon we took from memory), and holes, edges of d or f bands and compounds of Pb, Bi or Po weren't tested."}, "notes": ["Masses are in electron masses, at the polar phonons' energy from each band edge, and α is the Fröhlich coupling. The model leaves out short-range forces, which can trap a carrier whatever its α.", "The remaining notes are on the crystal's structure and ground state.", "The gap in r²SCAN is typically 20 to 30% too narrow, by our tests."], "caution": "Some of these results are doubtful; see the notes after them.", "structure": {"cell": {"a": 8.843}, "sites": [["Cd", "8c", 0.1659, 0.1659, 0.1659], ["Al", "12d", 0.25, 0.5, 0], ["O", "24g", 0.1404, 0.1404, 0.4126], ["S", "2a", 0, 0, 0]], "relaxed_in": "r²SCAN", "starting_structure": "a calculated one from the Materials Project"}, "values": {"electron_frohlich_coupling": 1.9, "electron_polaron_binding_meV": 103, "electron_polaron_mass_m_e": 0.57, "hole_frohlich_coupling": 10.3, "hole_polaron_binding_meV": null, "hole_polaron_mass_m_e": null, "mean_longitudinal_polar_phonon_meV": 53}, "ground_state": {"method": "r²SCAN", "program": "dft", "energy_above_hull_meV_per_atom": 0, "magnetic_order": "none"}, "notes_on_the_results": {"notes": ["ε∞ is 3.07 and ε₀ is 6.66, and 1/ε∞ − 1/ε₀, as a mean over directions, is 0.175. The longitudinal polar modes that screen most lie between 17 and 111 meV. One mean stands for them only roughly.", "Electrons, at Γ: the conductivity mass is 0.40, and α uses ⟨√m⟩² = 0.40. Summed over the polar modes, α is 1.90, and with a mean phonon of 53 meV the length √(ħ/2mω) is 13.5 Å. The polaron is bound by 103 meV, and its mass is 0.57.", "Holes, at H: the conductivity mass is 12, and α uses ⟨√m⟩² = 12, over 3 bands. Summed over the polar modes, α is 10.30, and with a mean phonon of 53 meV the length √(ħ/2mω) is 2.5 Å. The polaron is bound by 745 meV, and its mass is 1800. The bands' mixing, which is left out, would make the polaron heavier. By direction and band, the masses run from about 2.7 to 34 or more, so one mass stands for them only roughly. The polaron's binding and mass count as no value, since so strongly coupled a carrier may well trap itself and hop, which a large polaron's model doesn't describe."]}, "run_times": {"this_property": ["r²SCAN DFPT Γ-point phonons, permittivity and Born charges with their ground state (23 atoms, 3×3×3 k-mesh, further k-points of its own for the field's response): 44 s on 16 vCPUs (AMD EPYC).", "r²SCAN single point with band energies, 2 runs (23 atoms, 3×3×3 k-mesh, bands at 49 k-points): 12 to 16 s each on 16 vCPUs (AMD EPYC).", "Together these used 19 vCPU-minutes."]}}